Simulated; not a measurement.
{"formula": "CsNaMoS4", "space_group": "P2_1/m", "property": "band gap", "method": {"name": "HSE06, without phonons or spin–orbit coupling, but for the values that name the coupling", "program": "dft", "known_error": "In our tests on 150 semiconductors to which it gave 1 to 4 eV, HSE06 missed the measured gap by 0.3 eV on average, and was up to about 1 eV too narrow in ionic ones."}, "notes": ["HSE06's band edges were sought on its k-mesh, at points where the ground state's bands lie at or near their edges, and where its own levels pointed to a narrower gap. So a place that symmetry doesn't fix is usually taken from those bands, and is only rough.", "Coordinates of k are in the reciprocal axes of the conventional cell."], "values": {"band_gap_eV": 2.16, "gap_type": "indirect", "valence_top_at": "zone-boundary point k = (0.5, 0, −0.5)", "conduction_bottom_at": "Γ", "least_direct_gap_eV": 2.38, "least_direct_gap_at": "near k = (0.16, 0, −0.14)", "band_gap_with_spin_orbit_eV": 2.16}, "structure": {"cell": {"a": 6.252, "b": 6.964, "c": 9.738, "beta": 110.89}, "sites": [["Cs", "2e", 0.1906, 0.25, 0.4147], ["Na", "2e", 0.2899, 0.25, 0.9696], ["Mo", "2e", 0.6846, 0.25, 0.8141], ["S", "2e", 0.8939, 0.25, 0.0465], ["S", "2e", 0.8931, 0.25, 0.6745], ["S", "4f", 0.5392, 0.4974, 0.2327]], "relaxed_in": "r²SCAN+rVV10", "starting_structure": "a calculated one from the Alexandria database"}, "ground_state": {"method": "r²SCAN+rVV10", "program": "dft", "energy_above_hull_meV_per_atom": 34, "band_gap_eV": 1.61, "magnetic_order": "none"}, "notes_on_the_results": {"notes": ["Spin–orbit coupling doesn't change the gap in r²SCAN on this structure, and so is taken not to change HSE06's."]}, "run_times": {"this_property": ["HSE06 single point with band energies (14 atoms, 24 k-points, bands at 5 k-points): 20 s on 16 vCPUs (Intel Xeon).", "r²SCAN single point, 2 runs (14 atoms): 7 s (24 k-points) and 22 s (96 k-points) on 4 vCPUs (Intel Xeon).", "r²SCAN single point with band energies, 2 runs (14 atoms, 24 k-points): 11 s (bands at 84 k-points) and 16 s (bands at 52 k-points) on 16 vCPUs (Intel Xeon).", "r²SCAN single point with band energies, 2 runs (14 atoms, 24 k-points): 19 s (bands at 10 k-points) and 27 s (bands at 20 k-points) on 4 vCPUs (Intel Xeon).", "r²SCAN+SOC single point with band energies (14 atoms, 24 k-points, with a search for the band edges over many further k-points): 10 s on 16 vCPUs (AMD EPYC).", "Together these used 20 vCPU-minutes.", "Of these, the runs added for a study of the band edges with spin–orbit coupling (methods run: r²SCAN, r²SCAN+SOC) used 15 vCPU-minutes.", "A calculation may also rest on runs that weren't added for it."]}}